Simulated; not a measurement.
{"molecule": "Ti(NEt2)2", "what": "How bis(diethylamido)titanium ionises, takes up an electron and breaks into ions, in the gas", "formula": "C8H20N2Ti", "ligands": {"NEt2": "diethylamido"}, "about": "Each species is calculated as one molecule in vacuum, in its lowest form found. Molecules are chosen to fill series, and some have never been made.", "series": ["The ions of M(NEt2)2, in the gas", "The ions of TiX2, in the gas", "The ions of Ti(NEt2)ₙ, in the gas", "Ions by the loss of NEt2 from M(NEt2)2, in the gas", "Ions by the loss of X from TiX2, in the gas", "Ions by the loss of NEt2 from Ti(NEt2)ₙ, in the gas"], "method": {"program": "PySCF 2.15.1, with density fitting. Our own code converges most of its orbitals, by direct minimisation, moves the atoms, and does some of its sums in a faster order.", "structures": "Relaxed in ωB97X-D3(BJ) and def2-TZVP (def2-SVP on C and H past 12 atoms), with core potentials beyond Kr, and with diffuse s and p functions for an anion. Differences of its forces gave the harmonic vibrations. Hirshfeld's charges and spins rest on spherical, spin-restricted Hartree–Fock atoms in their ground configurations, with fractional fillings.", "search": "A neutral's shapes, conformers and spins were searched with the learned potential OrbMol-v2, and then with DFT. Each ion was relaxed in its likely spins, first in def2-SVP, from the neutral's structure, from forms that the potential proposed and, with up to 8 atoms, from stretched and bent ones. It's the lowest form that any start reached, even if its bonds changed. Other isomers weren't searched for, and may lie lower.", "energies": "Differences of single points on those structures, with all electrons and scalar relativity (X2C), in x2c-TZVPPall with diffuse s, p and d functions (on H, x2c-TZVPall with a diffuse s). Each electronic state is the lowest found in ωB97X-D3(BJ), and the other methods start from it. Open shells are unrestricted, and so is a singlet where that was found to lower it. The main method is ωB97M-V, whose VV10 term is added after convergence, and B2GP-PLYP is a double hybrid. Each species has the spin that is lowest in ωB97M-V, unless all three other functionals put another lower. PBE0, and r²SCAN more so, tend to spread a hole or an extra electron too widely, which makes such ions too stable. An anion counts only if it holds its electron, in ωB97M-V and at its own structure, since the energy of one that doesn't depends on the basis.", "shared_terms": "Every method's value includes the same spin–orbit shift, from two-component X2C with Boettger's screening, in a split-valence basis, with 30% exact and 70% non-collinear Slater exchange, whose spin part is scaled where a transition metal's spin would otherwise change. In tests that scaling itself lowered a state by up to 0.14 eV (2% of an ionisation energy), and which states had it isn't recorded. The shift can also miss much of a degenerate level's lowering, which matters most in small radicals of heavy metals. Adiabatic values and thresholds are for 0 K, with the same unscaled zero-point energies. Vertical ones have none. An affinity is positive where the anion lies below the neutral.", "neutrals_whose_search_was_refined_in_PBE0-D3(BJ)_in_dft": ["Ti(NEt2)2", "NEt2"]}, "checks_against_measurements": ["On 24 measured vertical ionisation energies of transition metals' compounds (d⁰ and d¹⁰ halides and oxides, metallocenes and two carbonyls), ωB97M-V is off by a mean of 0.22 eV (2.3%), which passes the limit of 5% that was set beforehand, as do its trends. It had no case like this one, so this counts as unchecked.", "On 23 measured adiabatic ionisation energies of transition metals' compounds (small oxides, carbonyls, Cp compounds and three monofluorides), ωB97M-V is off by a mean of 0.22 eV (2.9%), which passes the limit of 5% that was set beforehand, as do its trends. It had no case like this one, so this counts as unchecked.", "On 36 measured adiabatic electron affinities of transition metals' compounds (mostly oxides and carbonyls, with only two halides), ωB97M-V is off by a mean of 0.20 eV (9.8%), which passes the limit of 12% that was set beforehand, as do its trends. It had no case like this one, so this counts as unchecked.", "On 14 measured vertical detachment energies (two thirds of them of metal halides' closed-shell anions), ωB97M-V is off by a mean of 0.13 eV (2.7%), but that is too few to judge. It gave no value for 1 more. Its mean signed error is -2.0%, and its largest is 0.22 eV. Its differences between related molecules are 17% off, and 5 of the 5 that are clearly not zero have the right sign. The other methods' mean errors are PBE0-D3(BJ) 11.1% on 14, r²SCAN-D4 15.0% on 14, B2GP-PLYP-D3(BJ) 5.4% on 14, CCSD(T) 1.2% on 14.", "On 16 measured thresholds of dissociative ionisation (of halomethanes, three hydrides and three carbonyls), ωB97M-V is off by a mean of 0.25 eV (2.1%), which passes the limit of 3% that was set beforehand, as do its trends. It had no case like this one, so this counts as unchecked.", "Vertical affinities and the other thresholds have no check of their own."], "check_of_the_search": "120 of these molecules, of up to 25 atoms, were drawn at random and calculated again from other starts, with twice the search. Of 63 main-group ones, 59 kept their ionisation energies and adiabatic affinity within 0.05 eV (about 0.5% of an ionisation energy), and in 1 a value changed by over 0.2 eV or only one search found the ion. Of 57 with a transition metal, 54 kept their ionisation energies and adiabatic affinity within 0.05 eV (about 0.5% of an ionisation energy), and in none a value changed by over 0.2 eV or only one search found the ion.", "check_in_a_second_code": "Psi4 1.11 repeated ωB97M-V's single points for 56 small molecules drawn at random, from its own first guess and with no search for the electronic state. Of 99 adiabatic ionisation energies and affinities, 88 agree within 0.02 eV (about 0.2% of an ionisation energy, or 1% of an affinity), and 9 differ by over 0.1 eV. In 8 of those Psi4's total energies are the higher, as they would be if it stopped in a higher state. The median difference is 0.3 meV. ", "doubts": ["Some of these results are doubtful; see the notes after them."], "ionisation": {"vertical_ionisation_energy": {"eV": {"ωB97M-V": 5.64, "PBE0-D3(BJ)": 5.63, "r²SCAN-D4": 5.67, "B2GP-PLYP-D3(BJ)": 5.55}, "agreement": "They agree on its sign, and span 0.12 eV (2% of ωB97M-V's).", "of_which_eV": {"spin–orbit": 0.0}}, "adiabatic_ionisation_energy": {"the_ion_is": "rearranged", "eV": {"ωB97M-V": 5.14, "PBE0-D3(BJ)": 5.16, "r²SCAN-D4": 5.17, "B2GP-PLYP-D3(BJ)": 5.08}, "agreement": "They agree on its sign, and span 0.09 eV (2% of ωB97M-V's).", "of_which_eV": {"zero-point": 0.06, "spin–orbit": 0.0}}, "the_ion's_relaxation_from_the_neutral's_structure_in_ωB97M-V_eV": -0.55, "the_orbital_that_is_emptied_in_ωB97M-V": {"percent_on": {"Ti 3d": 54, "Ti 4s": 38}, "rms_radius_Å": 1.7, "without_that_electron_it_is_a": "doublet"}, "notes": ["Ti(NEt2)2⁺ has 2 new Ti–C contacts at a bonding distance (2.51, 2.54 Å).", "A spectrum is unlikely to show the adiabatic value, since that form is so unlike the neutral, and a barrier may lie between them.", "In the search's def2-SVP, the lowest form with the neutral's bonds is a doublet 0.4 eV higher, which may not be a minimum."]}, "attachment": {"vertical_electron_affinity": {"eV": {"ωB97M-V": 0.22, "PBE0-D3(BJ)": 0.13, "r²SCAN-D4": 0.11, "B2GP-PLYP-D3(BJ)": 0.01}, "agreement": "They leave its sign open, as one is within 0.05 eV of zero, and span 0.21 eV (95% of ωB97M-V's).", "of_which_eV": {"spin–orbit": 0.0}}, "adiabatic_electron_affinity": {"eV": {"ωB97M-V": 0.34, "PBE0-D3(BJ)": 0.18, "r²SCAN-D4": 0.16, "B2GP-PLYP-D3(BJ)": 0.09}, "agreement": "They agree on its sign, and span 0.25 eV (74% of ωB97M-V's).", "of_which_eV": {"zero-point": 0.05, "spin–orbit": 0.0}}, "anion's_vertical_detachment_energy": {"eV": {"ωB97M-V": 0.35, "PBE0-D3(BJ)": 0.22, "r²SCAN-D4": 0.21, "B2GP-PLYP-D3(BJ)": 0.13}, "agreement": "They agree on its sign, and span 0.22 eV (63% of ωB97M-V's).", "of_which_eV": {"spin–orbit": 0.0}}, "the_ion's_relaxation_from_the_neutral's_structure_in_ωB97M-V_eV": -0.06, "the_extra_electron's_orbital_in_the_relaxed_anion_in_ωB97M-V": {"percent_on": {"Ti 4s": 48, "Ti 3d": 27, "beyond the free atoms' filled and partly filled shells": 18}, "rms_radius_Å": 2.8, "without_that_electron_it_is_a": "triplet"}}, "breaking": {"a_threshold_is": "The least energy that an electron has to bring, for two parts at rest in their lowest forms. An ion can appear later than that, since no barrier or rate of breaking is calculated, and attachment happens only at the molecule's resonances, which aren't calculated either. A negative threshold means that the step gives out energy. To break a bond into neutrals or an ion pair, an electron usually has to excite the molecule first, which can take several eV more than the energy given. Only the breaks that are listed were calculated, and another, such as one within a ligand or the loss of H2 or HX, may need less.", "breaks": [{"parts": [{"species": "Ti(NEt2)", "name": "(diethylamido)titanium", "spins": {"Ti(NEt2)": "quartet", "Ti(NEt2)⁺": "triplet", "Ti(NEt2)⁻": "triplet"}, "in_ωB97M-V_eV": {"adiabatic ionisation energy, to Ti(NEt2)⁺ (rearranged)": 5.46, "adiabatic electron affinity": 0.74}, "notes": ["Ti(NEt2)⁺ has 2 new Ti–C contacts at a bonding distance (2.61 Å)."]}, {"species": "NEt2", "name": "diethylaminyl radical", "spins": {"NEt2": "doublet", "NEt2⁺": "singlet", "NEt2⁻": "singlet"}, "in_ωB97M-V_eV": {"adiabatic ionisation energy, to NEt2⁺ (rearranged)": 5.09, "adiabatic electron affinity": 0.66}, "notes": ["NEt2⁺ has 1 stretched or broken C–H bond (1.97 Å) and 1 new N–H contact at a bonding distance (1.02 Å).", "In the search's def2-SVP, the lowest form with the neutral's bonds is a triplet 3.6 eV higher, which may not be a minimum."]}], "thresholds": [{"bond dissociation energy at 0 K": "Ti(NEt2)2 → Ti(NEt2) + NEt2", "eV": {"ωB97M-V": 3.47, "PBE0-D3(BJ)": 3.42, "r²SCAN-D4": 3.42, "B2GP-PLYP-D3(BJ)": 3.65}, "agreement": "They agree on its sign, and span 0.23 eV (7% of ωB97M-V's).", "of_which_eV": {"zero-point": -0.1, "spin–orbit": 0.0}}, {"dissociative ionisation": "e⁻ + Ti(NEt2)2 → Ti(NEt2)⁺ (rearranged) + NEt2 + 2 e⁻", "eV": {"ωB97M-V": 8.93, "PBE0-D3(BJ)": 8.96, "r²SCAN-D4": 9.02, "B2GP-PLYP-D3(BJ)": 9.13}, "agreement": "They agree on its sign, and span 0.20 eV (2% of ωB97M-V's).", "of_which_eV": {"zero-point": -0.09, "spin–orbit": 0.0}, "dissociation_energy_of_Ti(NEt2)2⁺_into_these_in_ωB97M-V_eV": 3.79}, {"dissociative ionisation": "e⁻ + Ti(NEt2)2 → Ti(NEt2) + NEt2⁺ (rearranged) + 2 e⁻", "eV": {"ωB97M-V": 8.56, "PBE0-D3(BJ)": 8.59, "r²SCAN-D4": 8.68, "B2GP-PLYP-D3(BJ)": 8.71}, "agreement": "They agree on its sign, and span 0.15 eV (2% of ωB97M-V's).", "of_which_eV": {"zero-point": 0.02, "spin–orbit": 0.0}, "dissociation_energy_of_Ti(NEt2)2⁺_into_these_in_ωB97M-V_eV": 3.42}, {"dissociative attachment": "e⁻ + Ti(NEt2)2 → Ti(NEt2)⁻ + NEt2", "eV": {"ωB97M-V": 2.73, "PBE0-D3(BJ)": 2.9, "r²SCAN-D4": 3.01, "B2GP-PLYP-D3(BJ)": 2.99}, "agreement": "They agree on its sign, and span 0.28 eV (10% of ωB97M-V's).", "of_which_eV": {"zero-point": -0.13, "spin–orbit": 0.0}, "dissociation_energy_of_Ti(NEt2)2⁻_into_these_in_ωB97M-V_eV": 3.06}, {"dissociative attachment": "e⁻ + Ti(NEt2)2 → Ti(NEt2) + NEt2⁻", "eV": {"ωB97M-V": 2.81, "PBE0-D3(BJ)": 2.84, "r²SCAN-D4": 2.82, "B2GP-PLYP-D3(BJ)": 2.98}, "agreement": "They agree on its sign, and span 0.17 eV (6% of ωB97M-V's).", "of_which_eV": {"zero-point": -0.19, "spin–orbit": 0.0}, "dissociation_energy_of_Ti(NEt2)2⁻_into_these_in_ωB97M-V_eV": 3.15}, {"ion pair": "e⁻ + Ti(NEt2)2 → Ti(NEt2)⁻ + NEt2⁺ (rearranged) + e⁻", "eV": {"ωB97M-V": 7.82, "PBE0-D3(BJ)": 8.07, "r²SCAN-D4": 8.27, "B2GP-PLYP-D3(BJ)": 8.05}, "agreement": "They agree on its sign, and span 0.45 eV (6% of ωB97M-V's).", "of_which_eV": {"zero-point": 0.0, "spin–orbit": 0.0}}]}], "notes": ["In ωB97M-V the lowest dissociative ionisation here is e⁻ + Ti(NEt2)2 → Ti(NEt2) + NEt2⁺ (rearranged) + 2 e⁻, at 8.56 eV. It's the lowest in the other methods too.", "In ωB97M-V the lowest dissociative attachment here is e⁻ + Ti(NEt2)2 → Ti(NEt2)⁻ + NEt2, at 2.73 eV. Another is lower in PBE0-D3(BJ), r²SCAN-D4 and B2GP-PLYP-D3(BJ)."]}, "structures": [{"species": "Ti(NEt2)2", "spin": "triplet", "⟨S²⟩_in_ωB97M-V": 2.01, "spins_relaxed": ["singlet", "triplet"], "electronic_energies_of_other_low_spins_over_this_one_eV": {"singlet": {"ωB97M-V": 0.28, "PBE0-D3(BJ)": 0.35, "r²SCAN-D4": 0.34, "B2GP-PLYP-D3(BJ)": 0.39, "note": "This is a mixture of spins (⟨S²⟩ is 0.97 in ωB97M-V), so the pure singlet's gap may differ much. It's probably about twice as large."}}, "in_ωB97X-D3(BJ)": {"parts": [{"part": "Ti", "count": 1, "Hirshfeld_charge_e": 0.31, "Hirshfeld_spin": 1.83}, {"part": "NEt2", "count": 2, "distances_Å": {"Ti–N": 1.922}, "Hirshfeld_charge_e": -0.15, "Hirshfeld_spin": 0.08}], "angles_degrees": {"N–Ti–N": [138]}, "zero_point_energy_eV": 7.551, "atoms_Å": "Ti 0.000 0.000 0.000; C -2.922 1.503 1.708; C -2.405 0.285 0.938; N -1.197 -0.326 1.468; C -1.372 -0.994 2.736; C -0.098 -1.700 3.173; H -3.231 1.223 2.726; H -3.796 1.950 1.205; H -2.135 2.268 1.792; H -2.202 0.621 -0.115; H -3.219 -0.461 0.828; H -1.675 -0.280 3.528; H -2.199 -1.732 2.660; H -0.252 -2.249 4.115; H 0.232 -2.417 2.404; H 0.714 -0.973 3.328; C 3.147 -0.497 1.678; C 3.198 -0.321 0.168; N 1.875 -0.164 -0.389; C 1.853 0.112 -1.817; C 2.284 -1.045 -2.720; H 4.161 -0.567 2.103; H 2.631 0.354 2.151; H 2.600 -1.415 1.943; H 3.819 0.565 -0.083; H 3.719 -1.193 -0.276; H 0.804 0.389 -2.109; H 2.446 1.019 -2.061; H 3.339 -1.306 -2.549; H 2.173 -0.781 -3.785; H 1.677 -1.941 -2.514"}}, {"species": "Ti(NEt2)2⁺", "spin": "doublet", "⟨S²⟩_in_ωB97M-V": 0.76, "spins_relaxed": ["doublet", "quartet"], "starts_relaxed": {"by the learned potential": 36, "by DFT": 4}, "in_ωB97X-D3(BJ)": {"parts": [{"part": "Ti", "count": 1, "Hirshfeld_charge_e": 0.57, "Hirshfeld_spin": 1.0}, {"part": "NEt2", "count": 1, "distances_Å": {"Ti–N": 1.86}, "Hirshfeld_charge_e": 0.23, "Hirshfeld_spin": 0.0}, {"part": "NEt2", "count": 1, "distances_Å": {"Ti–N": 1.855}, "Hirshfeld_charge_e": 0.2, "Hirshfeld_spin": 0.0}], "angles_degrees": {"N–Ti–N": [132]}, "zero_point_energy_eV": 7.611, "atoms_Å": "Ti 0.000 0.000 0.000; C -0.420 2.484 0.344; C -1.662 1.856 0.988; N -1.591 0.403 0.874; C -2.719 -0.325 1.435; C -2.587 -1.819 1.187; H -0.460 3.581 0.368; H -0.335 2.237 -0.740; H 0.517 2.223 0.880; H -2.565 2.241 0.482; H -1.718 2.166 2.047; H -2.777 -0.119 2.520; H -3.656 0.054 0.988; H -3.417 -2.367 1.655; H -2.610 -2.041 0.108; H -1.648 -2.211 1.613; C 0.899 -3.936 0.400; C 0.346 -3.007 -0.678; N 0.757 -1.615 -0.512; C 2.154 -1.322 -0.828; C 2.421 0.180 -0.655; H 0.577 -3.611 1.401; H 1.999 -3.972 0.388; H 0.535 -4.961 0.238; H -0.753 -3.041 -0.669; H 0.662 -3.350 -1.680; H 2.838 -1.879 -0.166; H 2.386 -1.611 -1.868; H 1.846 0.806 -1.371; H 3.473 0.428 -0.848; H 2.252 0.522 0.393"}}, {"species": "Ti(NEt2)2⁻", "spin": "doublet", "⟨S²⟩_in_ωB97M-V": 0.89, "spins_relaxed": ["doublet", "quartet"], "electronic_energies_of_other_low_spins_over_this_one_eV": {"quartet": {"ωB97M-V": 0.28, "PBE0-D3(BJ)": 0.12, "r²SCAN-D4": 0.12, "B2GP-PLYP-D3(BJ)": 0.17}}, "starts_relaxed": {"by the learned potential": 64, "by DFT": 6}, "in_ωB97X-D3(BJ)": {"parts": [{"part": "Ti", "count": 1, "Hirshfeld_charge_e": -0.09, "Hirshfeld_spin": 1.11}, {"part": "NEt2", "count": 2, "distances_Å": {"Ti–N": 1.97}, "Hirshfeld_charge_e": -0.46, "Hirshfeld_spin": -0.06}], "angles_degrees": {"N–Ti–N": [138]}, "zero_point_energy_eV": 7.5, "atoms_Å": "Ti 0.000 0.000 0.000; C -2.404 1.499 2.557; C -2.294 0.634 1.295; N -1.342 -0.457 1.368; C -1.755 -1.516 2.249; C -0.771 -2.678 2.247; H -2.755 0.914 3.423; H -3.114 2.332 2.405; H -1.419 1.922 2.810; H -1.998 1.305 0.455; H -3.308 0.267 1.013; H -1.870 -1.164 3.299; H -2.763 -1.892 1.954; H -1.142 -3.514 2.866; H -0.610 -3.043 1.219; H 0.204 -2.359 2.644; C 2.770 -1.857 1.309; C 2.973 -1.263 -0.079; N 1.797 -0.586 -0.556; C 1.982 0.050 -1.845; C 2.120 -0.906 -3.037; H 3.706 -2.299 1.692; H 2.430 -1.079 2.013; H 2.000 -2.642 1.282; H 3.838 -0.559 -0.051; H 3.287 -2.084 -0.762; H 1.103 0.706 -2.043; H 2.852 0.747 -1.831; H 3.010 -1.550 -2.943; H 2.211 -0.344 -3.984; H 1.234 -1.557 -3.102"}}], "notes_on_the_results": {"doubts": ["In the reference determinant of B2GP-PLYP-D3(BJ), Ti(NEt2)2⁻ is a mixture of spins (⟨S²⟩ is 1.47, against 0.75 for a pure doublet), which makes B2GP-PLYP-D3(BJ) less sure.", "The doublet of Ti(NEt2) lies too close to its quartet to be sure of its spin.", "In B2GP-PLYP-D3(BJ), Ti(NEt2) slid away from the electronic state that it started in.", "In ωB97M-V, Ti(NEt2)2⁻ at the neutral's structure is a mixture of spins (⟨S²⟩ is 0.92, against 0.75 for a pure doublet), and no energy is corrected for that."]}, "run_times": ["ωB97X-D3(BJ) relaxations of a neutral species, with its vibrations, and its single points in four functionals and with spin–orbit coupling, and its ions at that structure, its Hartree–Fock orbitals and its dipole in small fields, in PySCF (31 atoms): 4,485 s on 16 vCPUs (AMD EPYC).", "search over the ions' shapes, conformers and spins, with the learned potential OrbMol-v2, 3 runs (15 to 31 atoms): 93 to 323 s each on 4 vCPUs (AMD EPYC).", "ωB97X-D3(BJ) relaxations of a cation, with its vibrations, and its single points in four functionals and with spin–orbit coupling, in PySCF (31 atoms): 2,488 s on 16 vCPUs (AMD EPYC).", "ωB97X-D3(BJ) relaxations of an anion, with its vibrations, and its single points in four functionals and with spin–orbit coupling, in PySCF (31 atoms): 7,441 s on 16 vCPUs (AMD EPYC).", "search over shapes, conformers and spins, with the learned potential OrbMol-v2 (16 atoms): 44 s on 4 vCPUs (Intel Xeon).", "ωB97X-D3(BJ) relaxations of a neutral species, with its vibrations, and its single points in four functionals and with spin–orbit coupling, and its ions at that structure, its Hartree–Fock orbitals and its dipole in small fields, in PySCF (16 atoms): 2,147 s on 8 vCPUs (AMD EPYC).", "ωB97X-D3(BJ) relaxations of a cation, with its vibrations, and its single points in four functionals and with spin–orbit coupling, in PySCF (16 atoms): 1,063 s on 8 vCPUs (AMD EPYC).", "ωB97X-D3(BJ) relaxations of an anion, with its vibrations, and its single points in four functionals and with spin–orbit coupling, in PySCF (16 atoms): 2,044 s on 8 vCPUs (AMD EPYC).", "ωB97X-D3(BJ) relaxations of a neutral species, with its vibrations, and its single points in four functionals and with spin–orbit coupling, and its ions at that structure, its Hartree–Fock orbitals and its dipole in small fields, in PySCF (15 atoms): 705 s on 4 vCPUs (AMD EPYC).", "ωB97X-D3(BJ) relaxations of a cation, with its vibrations, and its single points in four functionals and with spin–orbit coupling, in PySCF (15 atoms): 371 s on 4 vCPUs (AMD EPYC).", "ωB97X-D3(BJ) relaxations of an anion, with its vibrations, and its single points in four functionals and with spin–orbit coupling, in PySCF (15 atoms): 432 s on 4 vCPUs (AMD EPYC)."]}